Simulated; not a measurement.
{"formula": "Li6Gd2UN6", "space_group": "P-31m", "property": "refractive index and optical absorption", "method": {"name": "r²SCAN by independent particles, moved to HSE06's gap, without excitons, local fields, phonons or spin–orbit coupling", "program": "dft", "known_error": "We have no test on magnets, and in our tests on 54 other crystals with direct gaps over 1.2 eV, it missed the refractive index measured below the gap by 3% on average."}, "notes": ["Spin–orbit coupling, which is left out, narrows the band gap by an estimated 0.12 eV, and may move the onsets by as much.", "The onsets share the error of HSE06's gap. In our three tests on gaps that end in an empty f level, HSE06 without spin–orbit coupling lay 0 to 1.1 eV above the measured optical gap.", "The remaining notes are on the crystal's structure and ground state.", "In our tests against measurement, r²SCAN bound U₂N₃ too strongly, by 0.12 to 0.15 eV per atom, though it had UN's formation energy right.", "The gap in r²SCAN is typically 20 to 30% too narrow, by our tests.", "With spin–orbit coupling a gap in r²SCAN is usually too narrow, so it needn't be nearer the real one than the gap without.", "r²SCAN can choose the wrong magnetic order, or give one to a crystal that really has none."], "caution": "The crystal's structure or ground state is in some doubt; see the notes after the results.", "values": {"refractive_index_at_long_wavelengths": 2.48, "electronic_permittivity": 6.15, "refractive_index_at_589_nm": 2.65, "refractive_index_at_589_nm_by_polarisation": {"across c": 2.74, "along c": 2.45}, "birefringence_at_long_wavelengths": 0.234, "birefringence_at_589_nm": 0.291, "abbe_number": null, "onset_of_direct_absorption_at_1_per_μm_eV": 2.64, "onset_above_band_gap_eV": 0.22, "onset_of_direct_absorption_at_10_per_μm_eV": 3.19, "direct_absorption_at_589_nm_per_μm": 0, "efficiency_of_an_ideal_solar_cell_0.5_μm_thick_by_direct_absorption_percent": 8.5}, "structure": {"cell": {"a": 6.059, "c": 5.453}, "sites": [["Li", "6k", 0.3248, 0, 0.3949], ["Gd", "2c", "1/3", "2/3", 0], ["U", "1a", 0, 0, 0], ["N", "6k", 0.3065, 0, 0.7737]], "relaxed_in": "r²SCAN", "starting_structure": "a calculated one, made by putting other elements into a structure from the Materials Project or the Crystallography Open Database and relaxing it with the learned potential PET-OMat"}, "ground_state": {"method": "r²SCAN", "program": "dft", "energy_above_hull_meV_per_atom": 0, "magnetic_order": "antiferromagnetic", "kind_of_order_is_decided_in_this_method": false}, "notes_on_the_results": {"notes": ["Every transition is moved up by 1.04 eV, which makes the least direct gap 2.56 eV, as in HSE06. The band gap in HSE06 is 2.42 eV, and without phonons nothing is absorbed between the two.", "The transition across r²SCAN's least direct gap is weak: its Kane energy 2|p|²/m is 0.04 eV, as a mean over polarisations (0.05 across c and 0.00 along c). The first transition at that point whose mean Kane energy is 1 eV or more lies 1.88 eV higher.", "Some polarisation reaches 1 per μm at 2.60 eV, and at 2.76 eV all of them do, a spread of 0.15 eV. By axis, it is first reached at 2.60 eV across c and 2.76 eV along c. In between, the strongest absorption falls back to 1.4 per μm, at 2.76 eV.", "Up to 10 eV, the mean ε₂, smoothed by 0.1 eV, has a peak of 6.9 at 4.6 eV.", "The mean index rises by 0.1909 from 656 to 486 nm, for an Abbe number of 8.6, which doesn't count, since the crystal absorbs at or near those wavelengths.", "Sunlight (AM1.5G) offers 7.2 mA/cm² above the band gap of 2.42 eV, of which a film 500 nm thick on a mirror, with no reflection at its front, absorbs 4.4 by direct transitions. With only the radiative loss of a perfect absorber with that gap, a film's efficiency would be 8.5%.", "In a magnet one shift for all transitions is crude, and those within an ion's own shell, which colour many such crystals, are missing. If p, d or f levels of uranium form a band edge, spin–orbit coupling mixes them, which can brighten a weak or forbidden transition, though not one that parity forbids, and can shrink the spread between polarisations. r²SCAN misplaces the f levels of Gd and uranium, so the transitions from or to them are unreliable.", "The remaining notes are on the crystal's structure and ground state.", "The magnetic order is undecided, since the lowest states are too close to rank with confidence.", "The gap depends on the order: in r²SCAN and on the same k-points, another state, with a net moment of 14.0 μB per formula unit, has a gap that is 0.13 eV narrower."]}, "run_times": {"this_property": ["HSE06 single point (30 atoms, 32 k-points, spin-polarised): 3.3 min on 16 vCPUs (Intel Xeon).", "r²SCAN single point with independent-particle optics, 2 runs (30 atoms, 144 k-points, spin-polarised): 39 s (1 k-point for the optics, 113 empty bands) and 28 min (152 empty bands, k·p interpolation between the k-points) on 16 vCPUs (Intel Xeon).", "Together these used 8.4 vCPU-hours."]}}